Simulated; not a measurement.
{"formula": "CaAsF5", "space_group": "P2_1/c", "property": "Bader charges", "method": {"name": "r²SCAN, with Bader's analysis of the density", "program": "our DFT code", "known_error": "In our tests on over 100 crystals, our DFT code's and VASP's mean charges of an element differed by 0.01 e in the median, and by about 0.3 e at most, in perchlorates, where our DFT code's match a calculation with all the electrons."}, "notes": ["Sites are numbered by element in the order of the structure's list, and are given only where an element's atoms differ by 0.05 e or more.", "A Bader charge is not an oxidation state: in a salt it's usually smaller, and in an alloy it also counts how the atoms share the space.", "Our own script averages the atoms' charges, and gives any maximum of the density on a bond between two like atoms of a non-metal or metalloid to those atoms.", "The remaining notes are on the crystal's structure and ground state.", "The gap of a halide in r²SCAN is typically 25 to 35% too narrow, by our tests."], "caution": "The crystal's structure or ground state is in some doubt; see the notes after the results.", "structure": {"cell": {"a": 4.338, "b": 11.532, "c": 8.265, "beta": 104.35}, "sites": [["Ca", "4e", 0.0941, 0.2604, 0.4483], ["As", "4e", 0.428, 0.0032, 0.7694], ["F", "4e", 0.1641, 0.1904, 0.2106], ["F", "4e", 0.2056, 0.5894, 0.1054], ["F", "4e", 0.4096, 0.6557, 0.56], ["F", "4e", 0.06, 0.0574, 0.8003], ["F", "4e", 0.4321, 0.1073, 0.6138]], "relaxed_in": "r²SCAN", "starting_structure": "a calculated one from the Alexandria database"}, "values": {"mean_charges_e": {"Ca": 1.71, "As": 2.1, "F": -0.76}, "charges_of_unlike_sites_e": {"F1": -0.83, "F2": -0.73, "F3": -0.8, "F4": -0.73, "F5": -0.71}, "mean_basin_volumes_Å3": {"Ca": 12.1, "As": 13.6, "F": 14.9}}, "ground_state": {"method": "r²SCAN", "program": "our DFT code", "energy_above_hull_meV_per_atom": 95, "magnetic_order": "none"}, "notes_on_the_results": {"notes": ["The remaining notes are on the crystal's structure and ground state.", "The crystal's relaxation moved far from the starting structure.", "Another structure of this formula, one built by analogy with a form of CaSbF₅, in space group P2_1/c too but with its atoms arranged differently, lies 24 meV per atom below the crystal."]}, "run_times": {"this_property": ["Our DFT code, r²SCAN single point with Bader charges (28 atoms, 108 k-points): 22 s on 16 vCPUs (Intel Xeon)."]}}